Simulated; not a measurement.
{"formula": "KGa2Cl7", "space_group": "Pna2_1", "property": "band gap", "method": {"name": "HSE06, without phonons or spin–orbit coupling, but for the values that name the coupling", "program": "dft"}, "caution": "The crystal's structure or ground state is in some doubt; see the notes after the results.", "values": {"band_gap_eV": 5.81, "gap_type": "direct", "valence_top_at": "Γ", "conduction_bottom_at": "Γ", "least_direct_gap_eV": 5.81, "band_gap_with_spin_orbit_eV": 5.79}, "structure": {"cell": {"a": 11.636, "b": 8.72, "c": 10.643}, "sites": [["K", "4a", 0.1151, 0.1197, 0], ["Ga", "4a", 0.1114, 0.6196, 0.1395], ["Ga", "4a", 0.1748, 0.0719, 0.3828], ["Cl", "4a", 0.0054, 0.8102, 0.1979], ["Cl", "4a", 0.0102, 0.1683, 0.3335], ["Cl", "4a", 0.0261, 0.4628, 0.0145], ["Cl", "4a", 0.1604, 0.8665, 0.4968], ["Cl", "4a", 0.2084, 0.5103, 0.2863], ["Cl", "4a", 0.2091, 0.5537, 0.7264], ["Cl", "4a", 0.2462, 0.7488, 0.0184]], "relaxed_in": "r²SCAN+rVV10", "starting_structure": "a calculated one from the Open Quantum Materials Database"}, "ground_state": {"method": "r²SCAN+rVV10", "program": "dft", "energy_above_hull_meV_per_atom": 0, "band_gap_eV": 4.9, "magnetic_order": "none"}, "notes_on_the_results": {"notes": ["The gap with spin–orbit coupling is HSE06's, less the 0.02 eV that the coupling takes from the gap in r²SCAN on this structure.", "The remaining notes are on the crystal's structure and ground state.", "Learned potentials relaxed some other structures of this formula and put them higher, and DFT didn't calculate them, so one may still be lower."], "on_the_method": {"known_error": "In our tests on ten ionic halides to which it gave 4 to 6 eV, HSE06 was 1.1 to 2.6 eV narrower than the measured band gap."}}, "run_times": {"this_property": ["HSE06 single point with band energies (40 atoms, 4 k-points, bands at 4 k-points): 31 s on 32 vCPUs (AMD EPYC).", "r²SCAN single point (40 atoms, 12 k-points): 29 s on 4 vCPUs (AMD EPYC).", "r²SCAN single point (40 atoms, 54 k-points): 36 s on 16 vCPUs (AMD EPYC).", "r²SCAN single point with band energies, 2 runs (40 atoms, 12 k-points): 14 s (bands at 4 k-points) and 46 s (bands at 46 k-points) on 16 vCPUs (AMD EPYC).", "r²SCAN+SOC single point with band energies (40 atoms, 12 k-points, with a search for the band edges over many further k-points): 4.2 min on 16 vCPUs (AMD EPYC).", "Together these used 1.9 vCPU-hours.", "Of these, the runs added for a study of the band edges with spin–orbit coupling (methods run: r²SCAN, r²SCAN+SOC) used 96 vCPU-minutes.", "A calculation may also rest on runs that weren't added for it."]}}